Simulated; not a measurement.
{"formula": "CsP2SeO8", "space_group": "C2/m", "property": "relaxed structure and formation energy", "method": {"name": "r²SCAN", "program": "dft", "known_error": "On oxides and halides in our tests, it missed measured formation enthalpies by 0.07 eV per atom and volumes by 1% on average. Its competing phases and elements may have used any of our builds. Put on one zero, their energies agreed within 0.13 meV per atom in nine of ten, but about one magnetic run in fifty ended in another state."}, "notes": ["A learned potential took the relaxation's first steps, and DFT finished it. No distortion of lower symmetry was looked for, except any that an order of spins or orbitals brings, so the crystal may be unstable against one.", "The hull is built from a list of measured and predicted phases of these elements, in the same method. Most of those were relaxed by a learned potential and then loosely by DFT, which in a few left the potential's cell as it was.", "The states at the Fermi level are averaged over about 0.1 eV.", "A label such as O1 counts that element's sites, in the structure's order.", "Our list of phases has no other structure of this formula, so none was compared."], "structure": {"cell": {"a": 7.979, "b": 5.159, "c": 8.837, "beta": 96.63}, "sites": [["Cs", "2a", 0, 0, 0], ["P", "4i", 0.3763, 0, 0.6763], ["Se", "2c", 0, 0, 0.5], ["O", "4i", 0.2412, 0, 0.5343], ["O", "4i", 0.3185, 0, 0.8294], ["O", "8j", 0.007, 0.2578, 0.3417]], "relaxed_in": "r²SCAN", "before_relaxation": {"source": "a calculated one from the Alexandria database", "space_group": "C2/m", "cell": {"a": 8.176, "b": 5.22, "c": 8.987, "beta": 95.78}, "sites": [["Cs", "2a", 0, 0, 0], ["P", "4i", 0.3718, 0, 0.6774], ["Se", "2c", 0, 0, 0.5], ["O", "4i", 0.2385, 0, 0.5394], ["O", "4i", 0.317, 0, 0.8312], ["O", "8j", 0.0145, 0.2573, 0.3407]]}}, "values": {"formation_energy_eV_per_atom": -1.728, "energy_above_hull_meV_per_atom": 96, "cohesive_energy_eV_per_atom": 4.45, "band_gap_eV": 0.0, "states_at_fermi_level_per_eV_per_atom": 0.2, "unenhanced_sommerfeld_coefficient_mJ_per_K2_per_mol_of_atoms": 0.46, "density_g_per_cm3": 3.69, "volume_Å3_per_atom": 15.06, "magnetic_order": "none", "dimensions_of_bonding": 3, "is_polar": false, "nearest_neighbours_Å": {"P–O": 1.48, "Se–O": 1.91, "Cs–O": 3.1}, "neighbours": {"Cs": "10 O (2 at 3.10, 4 at 3.24 and 4 at 3.29 Å)", "P": "4 O (1 at 1.48, 1 at 1.56 and 2 at 1.58 Å)", "Se": "6 O (2 at 1.91 and 4 at 1.94 Å) [SeO₆ octahedron, angles 87 to 93°]", "O1": "1 P at 1.56 Å and 1 Se at 1.91 Å (P–O–Se 136°)", "O2": "1 P at 1.48 Å and 3 Cs (1 at 3.10 and 2 at 3.24 Å)", "O3": "1 P at 1.58 Å, 1 Se at 1.94 Å (P–O–Se 133°) and 1 Cs at 3.29 Å"}, "lowest_mixture_of_other_formulas": [{"formula": "Cs2P4O11", "space_group": "P1", "share_of_atoms": 0.708, "formation_energy_eV_per_atom": -2.325, "structure_is_from": "our own calculations"}, {"formula": "SeO2", "space_group": "P4_2/mbc", "share_of_atoms": 0.25, "formation_energy_eV_per_atom": -0.705, "structure_is_from": "the Materials Project"}, {"formula": "O2", "space_group": "C2/m", "share_of_atoms": 0.042, "formation_energy_eV_per_atom": -0.028, "structure_is_from": "the Materials Project"}], "energy_above_that_mixture_meV_per_atom": 96}, "notes_on_the_results": {"notes": ["Through its 4 O, P shares corners with 3 Se. Through its 6 O, Se shares corners with 6 P. That count leaves out Cs.", "The formation energy is relative to bcc Cs, black P (measured enthalpies usually start from red P or else from white P, which lies higher), trigonal Se and O₂ molecules.", "No moments survive from a start with parallel spins.", "Its Fermi level lies about 0.4 eV below a gap of about 3.6 eV, with 1 hole between them for every 12 atoms."]}, "run_times": {"relaxation_and_ground_state": ["The learned potential PET-MAD, first guess at the structure, which DFT may not use (12 atoms): 12 s on 4 vCPUs (AMD EPYC).", "r²SCAN single point, 2 runs (12 atoms): 7 s (50 k-points, spin-polarised) and 11 s (147 k-points, light settings) on 4 vCPUs.", "r²SCAN single point, 2 runs (12 atoms): 6 s (147 k-points, spin-polarised, light settings) and 17 s (512 k-points) on 16 vCPUs (Intel Xeon).", "r²SCAN relaxation (12 atoms, 243 k-points, 7 steps): 7 s on 16 vCPUs (AMD EPYC).", "r²SCAN single point with band energies (12 atoms, 256 k-points, bands at 339 k-points): 22 s on 16 vCPUs (Intel Xeon).", "Together these used 16 vCPU-minutes."]}}